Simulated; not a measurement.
{"formula": "LaAuZn", "space_group": "P6_3/mmc", "property": "plasma frequency and Fermi velocity", "method": {"name": "r²SCAN", "program": "The DFT code and BoltzTraP2 26.3.1", "known_error": "In our tests on 28 metals, its plasma frequencies missed the measured ones by 13% in the median and were mostly too high, most of all in the magnets Fe and FeSn, at 1.7 and 2.6 times the measured."}, "notes": ["BoltzTraP2 interpolated the bands from 5220 irreducible k-points. The sums over the Fermi surface are at 300 K, without spin–orbit coupling. The plasma frequency is Drude's, unscreened. All electrons are taken to have one mean free path λ, which isn't calculated. Correlations that make electrons heavier are left out."], "values": {"plasma_frequency_eV": 4.25, "rms_fermi_velocity_1e5_m_per_s": 5.2, "resistivity_times_mean_free_path_1e-16_ohm_m2": 15.7, "lowest_plasma_frequency_eV": 4.18, "highest_plasma_frequency_eV": 4.29, "resistivity_times_mean_free_path_along_best_axis_1e-16_ohm_m2": 15.5, "resistivity_times_mean_free_path_along_worst_axis_1e-16_ohm_m2": 16.0}, "structure": {"cell": {"a": 4.625, "c": 7.532}, "sites": [["La", "2a", 0, 0, 0], ["Au", "2c", "1/3", "2/3", 0.25], ["Zn", "2d", "1/3", "2/3", 0.75]], "relaxed_in": "r²SCAN", "starting_structure": "a calculated one from the Alexandria database"}, "ground_state": {"method": "r²SCAN", "program": "dft", "energy_above_hull_meV_per_atom": 0, "magnetic_order": "none"}, "notes_on_the_results": {"notes": ["The plasma frequency is 4.29 eV in the ab plane and 4.18 along c, with a root mean square of 4.25. On their own k-mesh, these sums have 0.59 states per eV and atom at the Fermi level.", "The resistivity times λ is 15.5 × 10⁻¹⁶ Ω m² in the ab plane and 16.0 along c, with a harmonic mean of 15.7."]}, "run_times": {"this_property": ["r²SCAN single point with band energies, 2 runs (6 atoms, 486 k-points): 22 s (bands at 56 k-points) and 31 s (bands at 120 k-points) on 4 vCPUs (Intel Xeon).", "r²SCAN single point with band energies, 13 runs (6 atoms, 486 k-points): from 6 s (bands at 320 k-points) to 28 s (bands at 956 k-points) on 16 vCPUs, summing to 3.4 min.", "BoltzTraP2, band interpolation and Boltzmann transport, 5 runs (6 atoms, 6 bands): from 4 s (56 irreducible k-points) to 28 s (1,911 irreducible k-points) on 4 vCPUs (AMD EPYC), summing to 52 s.", "BoltzTraP2, band interpolation and Boltzmann transport (6 atoms, 6 bands, 5,220 irreducible k-points): 3.1 min on 32 vCPUs (Intel Xeon).", "Together these used 2.6 vCPU-hours."]}}